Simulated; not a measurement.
{"formula": "PbPt2O4", "space_group": "P-1", "property": "electric field gradients and quadrupole couplings", "method": {"name": "r²SCAN", "program": "dft", "known_error": "In our tests on 74 crystals, 83 quadrupole couplings of various elements lay typically 10% from the measured ones, and within 25% four times in five, though small ones can be far off."}, "notes": ["The gradients are for atoms at rest. Vzz is the tensor's principal value of largest size. A coupling is the size of eQVzz/h, for the isotope's tabulated quadrupole moment Q (Stone, IAEA, INDC(NDS)-0833, 2021). A site's number counts its element's sites in the structure's order.", "Spin–orbit coupling is left out, which can move the gradients at and beside Pb and Pt. In our tests it moved some heavy elements' by next to nothing, and Bi's in Bi₂Se₃ by over half.", "We haven't compared a gradient at Pb with measurement, so the known error doesn't cover it."], "caution": "Some of these results are doubtful; see the notes after them.", "structure": {"cell": {"a": 5.598, "b": 6.144, "c": 6.684, "alpha": 115.55, "beta": 96.9, "gamma": 109.07}, "sites": [["Pb", "2i", 0.3582, 0.7487, 0.6409], ["Pt", "1a", 0, 0, 0], ["Pt", "1b", 0, 0, 0.5], ["Pt", "1c", 0, 0.5, 0], ["Pt", "1e", 0.5, 0.5, 0], ["O", "2i", 0.0187, 0.36, 0.2233], ["O", "2i", 0.1324, 0.8945, 0.2238], ["O", "2i", 0.3344, 0.3349, 0.6578], ["O", "2i", 0.3731, 0.1563, 0.9962]], "relaxed_in": "r²SCAN", "starting_structure": "a calculated one from the Materials Project"}, "values": {"sites": {"Pb": {"Vzz_1e21_V_per_m2": 13.1, "asymmetry": 0.83}, "Pt1": {"Vzz_1e21_V_per_m2": null}, "Pt2": {"Vzz_1e21_V_per_m2": null}, "Pt3": {"Vzz_1e21_V_per_m2": null}, "Pt4": {"Vzz_1e21_V_per_m2": null}, "O1": {"Vzz_1e21_V_per_m2": -10.2, "asymmetry": 0.44, "Vzz_axis": "at 85° to its shortest bond (to Pt)", "isotope": "17O", "quadrupole_coupling_size_MHz": 6.31, "highest_NQR_line_MHz": 1.83}, "O2": {"Vzz_1e21_V_per_m2": -8.93, "asymmetry": 0.13, "Vzz_axis": "at 67° to its shortest bond (to Pt)", "isotope": "17O", "quadrupole_coupling_size_MHz": 5.53, "highest_NQR_line_MHz": 1.65}, "O3": {"Vzz_1e21_V_per_m2": 6.9, "asymmetry": 0.8, "Vzz_axis": "at 29° to its shortest bond (to Pt)", "isotope": "17O", "quadrupole_coupling_size_MHz": 4.27, "highest_NQR_line_MHz": 1.17}, "O4": {"Vzz_1e21_V_per_m2": 8.52, "asymmetry": 0.57, "Vzz_axis": "at 37° to its shortest bond (to Pt)", "isotope": "17O", "quadrupole_coupling_size_MHz": 5.27, "highest_NQR_line_MHz": 1.5}}}, "ground_state": {"method": "r²SCAN", "program": "dft", "energy_above_hull_meV_per_atom": 0, "magnetic_order": "none"}, "notes_on_the_results": {"notes": ["In 10²¹ V/m², Vzz comes out as +12.5 (asymmetry 1.00) at Pt1, +16.6 (asymmetry 0.50) at Pt2, −9.45 (asymmetry 0.37) at Pt3 and +16.2 (asymmetry 0.55) at Pt4. That isn't given as a value, since it's what is left of large parts that cancel, on which our codes have disagreed.", "By Löwdin's projections, O1's p orbital along the axis of Vzz holds 1.79 electrons, and the two across it 1.56 each on average; O2's p orbital along the axis of Vzz holds 1.76 electrons, and the two across it 1.56 each on average; O4's p orbital along the axis of Vzz holds 1.52 electrons, and the two across it 1.69 each on average. These counts move charge from anions to cations, so they compare only between sites with like neighbours, and to about 0.03 electron. In our tests such counts followed large changes of a gradient, but not always those of about 10%.", "At Pb, a coarser mesh of k-points may change the gradient by up to a quarter, or by 0.04 × 10²¹ V/m² where it is small.", "Where the asymmetry is near 1, Vzz's sign and axis say little.", "The remaining notes are on the crystal's structure and ground state.", "Learned potentials relaxed some other structures of this formula and put them higher, and DFT didn't calculate them, so one may still be lower."]}, "run_times": {"this_property": ["r²SCAN single point with electric field gradients, 2 runs (14 atoms): 21 s (576 k-points) and 46 s (1,200 k-points) on 16 vCPUs (AMD EPYC).", "r²SCAN single point (14 atoms, 576 k-points): 42 s on 16 vCPUs (AMD EPYC).", "Together these used 29 vCPU-minutes."]}}